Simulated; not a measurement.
{"formula": "AuGeTe", "space_group": "P1", "property": "orbital make-up of the electronic states", "method": {"name": "r²SCAN+rVV10, with Löwdin's projections of the states", "program": "our DFT code", "known_error": "In our tests on 61 crystals, our DFT code and VASP agreed within 0.05 eV on a centre and 1 point on a share nine times in ten, but another choice of orbitals often changes a share by 10 to 60% of itself, and typically moves a centre by 0.1 eV, or by 0.3 for an early metal's d and 0.7 for a metal's p."}, "notes": ["Our DFT code projects the states on free atoms' orbitals, made orthogonal by Löwdin's method, and our own script averages over energy, so counts and shares are approximate.", "A shell's centre is the mean energy of the middle 80% of its filled states, over all its element's atoms, and its marks are the means around their 10% and 90% points. Its count includes its share of the bonds, so a formally empty shell has one too.", "Energies are from the Fermi level, and states are counted down to −12 eV, or −17 for Ge 4s, Ge 4p, Te 5s and Te 5p. A shell may have gaps between its marks, so its centre is a mean and needn't be a level. Weight in a distant band can pull a mark far out, and the centre too.", "Densities of states are of both spins, and are converged to about 5%, except beside narrow peaks and in dips. Those at the Fermi level are averaged over about 0.1 eV, so beside a steep edge they take in its tail.", "The rest of the states lies in shells that aren't named, such as most elements' outer s, or in no orbital, as between the atoms. Most metals' empty p shells aren't projected on, so their neighbours' counts and shares take in part of that weight.", "These states are calculated without spin–orbit coupling, which would split Au 5d and Te 5p."], "caution": "The crystal's structure or ground state is in some doubt; see the notes after the results.", "structure": {"cell": {"a": 4.436, "b": 5.6, "c": 6.716, "alpha": 103.23, "beta": 93.09, "gamma": 98.3}, "sites": [["Au", "1a", 0, 0, 0], ["Au", "1a", 0.3563, 0.3625, 0.5356], ["Ge", "1a", 0.0511, 0.4147, 0.2321], ["Ge", "1a", 0.6743, 0.6727, 0.3868], ["Te", "1a", 0.4065, 0.697, 0.0201], ["Te", "1a", 0.8259, 0.1169, 0.6435]], "relaxed_in": "r²SCAN+rVV10", "starting_structure": "a calculated one from the Alexandria database"}, "values": {"filled_shells": {"Au 5d": {"electrons_per_atom": 9.6, "centre_eV": -4.8, "lower_mark_eV": -6.0, "upper_mark_eV": -3.1}, "Ge 4s": {"electrons_per_atom": 1.6, "centre_eV": -9.01, "lower_mark_eV": -12.7, "upper_mark_eV": -2.9}, "Ge 4p": {"electrons_per_atom": 2.5, "centre_eV": null, "lower_mark_eV": null, "upper_mark_eV": -1.3}, "Te 5s": {"electrons_per_atom": 1.8, "centre_eV": -12.02, "lower_mark_eV": -13.2, "upper_mark_eV": -6.3}, "Te 5p": {"electrons_per_atom": 4.3, "centre_eV": -3.64, "lower_mark_eV": -6.6, "upper_mark_eV": -1.1}}, "states_at_the_fermi_level_per_eV_per_atom": 0.033, "mean_states_per_eV_per_atom_in_ranges_from_the_fermi_level": {"−1.5 to 0 eV": 0.32, "−0.3 to 0 eV": 0.067, "0 to 0.3 eV": 0.093, "0 to 1.5 eV": 0.37}, "shares_at_the_fermi_level_percent": {"Te 5p": 38, "Ge 4p": 26, "Au 5d": 14, "Ge 4s": 12, "Te 5s": 2, "the rest": 7}, "states_at_the_fermi_level_per_eV_per_atom_of_its_element": {"Au 5d": 0.014, "Ge 4s": 0.012, "Ge 4p": 0.025, "Te 5s": 0.002, "Te 5p": 0.038}}, "ground_state": {"method": "r²SCAN+rVV10", "program": "our DFT code", "energy_above_hull_meV_per_atom": 115, "magnetic_order": "none"}, "notes_on_the_results": {"notes": ["Part of Ge 4p lies far down, among the s bands, which pull its lower mark down to −9.8 eV, and can pull its centre too, which comes out at −4.32 eV, so neither is given as a value.", "Within 1.5 eV of the Fermi level the density of states, per eV and atom and averaged over about 0.1 eV, is highest (0.55) at +0.65 eV. Within 1.5 eV of the Fermi level it is lowest (0.025) at +0.05 eV.", "The remaining notes are on the crystal's structure and ground state.", "Another structure of this formula, one from Alexandria in space group Pmn2_1, lies 77 meV per atom below the crystal.", "The ground state's bands, in r²SCAN+rVV10, touch or overlap only slightly, and that functional can close a real gap."]}, "run_times": {"this_property": ["Our DFT code, r²SCAN+rVV10 single point with density of states (6 atoms, 336 k-points, 1,800-point k-mesh for the density of states): 2.2 min on 16 vCPUs (Intel Xeon)."]}}